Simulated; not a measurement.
{"film": "amorphous In–Al–Zn oxide (In:Al:Zn = 3:1:2)", "defect": "one added H", "series": "Added H atoms in amorphous In–Al–Zn oxide (In:Al:Zn = 3:1:2), from site to site", "method": "Plane-wave PAW DFT in our DFT code, at the one k-point (¼, ¼, ¼) and at the film's own fixed lattice. r²SCAN found the structures, with the middle of a smooth cutoff at 330 eV in the searches and then at 540 eV. HSE06, DD-PBE0 and HISS are single points at those structures, at 510 eV. DD-PBE0 has 1/ε∞ = 0.274 of exact exchange, by the film's calculated ε∞, and HISS is a double range-separated hybrid. An even number of electrons was relaxed without spin, and then tested for a lower magnetic state in r²SCAN, but in the hybrids only at saddles with a narrow gap. \"HSE06, relaxed\" is no single point, but has each structure converged again in HSE06. At each charge DFT relaxed starting structures about the site, and for a full shell that stayed there a learned potential proposed more. The lowest form at the site was taken, which needn't be the lowest in the cell. Where hops were searched, it then settled, step by step, into any lower minimum that it reaches with its electrons kept, either over less than 0.2 eV or, if that minimum is no hop away, by a way no higher than its lowest hop. Values are for the settled form unless they say otherwise. H was searched throughout one sphere, of radius 3.5 Å about an O, so its forms lie at different places. At +1 it's a hydroxyl. At −1 it was searched as H⁻ on metal, and separately as a hydroxyl beside two electrons that metals trap within 4.2 Å of the H, and a level takes the lower of those in each method unless it says otherwise. That second search mostly began by drawing two metals together as the O between them made way, or by making room for a lone pair on any Sn, Sb or Ge. It had no learned potential, hops or settling, so how fast its form arises is unknown, and charge 0 wasn't started from it. A hop moves an O or H by over 1.5 Å to another site, or changes what an H is bonded to. It keeps any trapped electrons at every minimum and saddle on its way, and in r²SCAN has a barrier back of at least 0.15 eV. Its barrier is r²SCAN's highest saddle over the start, with no zero-point energy or correction for images. Where it has several, those within 0.1 eV of that one were tested too, and some lower ones, as where its prefactor is large. Its rate adds the waiting time over any of them that lengthens the wait by a quarter or more in some method. An untested one may still be the slowest. A rate is along that one way, and counts no time in any minimum but the start. A hop's end may fall further. A single hop may be undone, so these aren't the activation energies of diffusion. Climbing-image nudged elastic bands (NEBs) ran towards the likeliest neighbouring minima. A saddle was sought at each hump, and any that converged was relaxed down both sides, until saddles, or NEBs with no hump, joined the two ends, or a few rounds had run. The lowest hops found are given, with each sort of end in turn. Rates are from harmonic transition-state theory with quantum modes and no thermal expansion, times Skodje and Truhlar's tunnelling factor for a parabolic barrier. A prefactor is one saddle's rate divided by exp(−barrier/kT), so it includes the zero-point energy, which the barrier leaves out. Every method's rate has r²SCAN's prefactor, in which any other mode within 15 cm⁻¹ of zero counts as 15. The modes are the whole cell's, at the lower cutoff. Structures and charges are r²SCAN's. A metal counts as bonded to O and to H within 2.65 and 2.45 Å for In, 2.35 and 2.2 Å for Al and 2.5 and 2.25 Å for Zn. A bond to O is broken or made if it passes that by 0.15 Å on both sides. Coordinates are in Å from the O, the vacant site, the H or the middle of two H.", "film's_making": "The film is modelled by 6 cubic and periodic cells of 154 atoms, with no surface and no hydrogen of their own. They're fully oxidised (In at +3, Al at +3, Zn at +2), so no cation dopes them, and they have no carriers. A learned potential cooled each from a melt, at 30 K/ps from 1,900 to 700 K, at no pressure. Its cations began mixed at random, and cells so small can't show whether they would separate. r²SCAN relaxed the cells to zero pressure, though a cube keeps a shear stress, mostly of 1 to 2 GPa, and aged them: it put a vacancy (neutral, and +2) or a proton at each O, or a hydride beside each metal atom, relaxed, undid that and relaxed again, and kept forms that were over 0.04 eV lower with no O–O or metal–metal bond. A wider search can still find lower ones. A sputtered or ALD film isn't made so, and its structure may differ.", "known_errors": "A random sample of defects was repeated, across some tens of amorphous oxides of In or Sn with various other cations. At the same structures, 55 r²SCAN barriers differed in VASP by 0.04 eV (root mean square; 5% of their mean). Against the RPA at the same structures, 227 barriers differed by 14% of their mean in r²SCAN, 8% in HSE06, 7% in DD-PBE0 and 18% in HISS (root mean squares). On average r²SCAN's were 7% lower, and HISS's 7% higher. The following tests are of the same methods in amorphous In–Ga–Zn oxides, and not in this film. At 34 sites r²SCAN's search was repeated with twice the effort and another seed. Of their 50 lowest barriers, 37 stayed within 0.05 eV. The rest moved by a median of 24%, and three several-fold, mostly as the defect began in another form. At the full cutoff and with opposite finite differences, 12 hops' r²SCAN prefactors moved by 0.08 of a decade (root mean square; 20%), but the harmonic approximation itself wasn't tested. Converged again in cells eight times as large, in r²SCAN at the lower cutoff, 61 barriers moved by 0.10 eV (root mean square; 12% of their mean), and most where the defect rearranges the film widely. Nine more had saddles whose filled level lay over r²SCAN's conduction edge or within 0.3 eV of it, and at least four of those ionised. Even with their electrons kept at the defect, the nine fell by 25% on average (17% in HSE06 at those structures), and two by over 75%. ", "lab_check": "Nothing that this method gives for defects in this film has been checked against measurements. Against six measured amorphous oxides with Sn or Mg, HSE06's gaps were on average 31% too narrow, and HISS's and DD-PBE0's 12 and 15% off (root mean squares). What follows is of the same method in oxides of In, Ga and Zn alone. We found no measurement of single hops in a film, or of H⁻'s, so only H⁺'s long-range diffusion was tested. For H⁺ in crystalline In₂O₃, HSE06's diffusivity at 450 °C was 6 times the measured one, within our bar of 30 times, but its activation energy was 44% (0.21 eV) too high, which misses our bar of 25%. In amorphous InGaZnO₄, HSE06's diffusivity (a geometric mean of eight cells) was off from four measured ones by a factor of 12 (from the logarithms' root mean square), within the bar of 30, being about 12 times too low at 100 °C and 19 times too high at 400. Its activation energy was 54% (0.44 eV) over the slope through those four, which misses the bar of 25%, and the other methods' were 46 to 68% over. The search was widened after the first comparison, in which HSE06 had a factor of 14 and 61%. The four are from one study, by way of a later paper's figure, of films rich in H whose ratio we took to be 1:1:1, and don't lie on one line: deuterium's slope up to 200 °C is 0.89 eV, and H's from 300 °C is 1.29. In crystalline ZnO, where we set no bar as measured slopes disagree, HSE06's diffusivity at 300 °C was about 85 times two measured ones, which traps may lower. Models of films' anneals and transistors' drift that were built on like calculations have missed their tests against measurements.", "cell": {"atoms": "In33 Al11 Zn22 O88", "side_Å": 12.46, "film's_density_g/cm³": 5.88}, "site": "cell 4, site 138, an O that was chosen at random, apart from its cell's others", "charges": [{"charge": "+1", "start": {"hydrogen_is": "a hydroxyl", "hydrogen": [{"nearest_O_Å": 1.03, "next_O_Å": 1.47, "between_those_O_Å": 2.48, "nearest_O's_metals": "Al at 1.89 Å (6 O), Zn at 2.03 Å (4 O), In at 2.36 Å (6 O)", "Bader_charge_e": 0.62}]}, "search": "31 relaxations at neighbouring places, 37 NEBs and 32 saddles", "hops": [{"hop": "the proton moves to another O", "saddles_on_the_way": 2, "at_the_highest": "H turns on its O", "H_moves_Å": [2.75], "film's_change": {"furthest_move": "O by 1.12 Å", "move_over_0.5_Å": "1 O", "bonds_broken": "1 Al–O", "bonds_made": "1 In–O and 1 Zn–O"}, "saddle": {"its_unstable_mode_moves_most": "H", "hydrogen": [{"nearest_O_Å": 0.966, "next_O_Å": 2.21, "between_those_O_Å": 2.59, "nearest_O's_metals": "Zn at 1.94 Å (4 O), In at 2.22 Å (6 O)", "Bader_charge_e": 0.54}], "atoms_within_3.5_Å_of_the_moving_H_xyz": "H 0.00 0.00 0.00; O -0.58 0.63 -0.45; Zn 0.11 0.48 2.06; O -0.15 -1.78 -1.30; O 1.96 0.47 1.06; In 0.40 -0.06 -2.32; Zn -0.29 2.53 -0.18; O 0.14 -1.53 2.06; In -0.92 -2.61 0.59; O -1.04 2.03 1.70; Zn 2.10 -1.48 1.59; O 2.48 -0.30 -1.86; Al 3.26 0.24 -0.19; O -2.72 -1.90 -0.25; In -2.94 1.60 0.72; Zn -2.98 -0.49 -1.62; O 0.55 2.06 -2.71; O -1.85 0.23 -2.96", "imaginary_wavenumber_cm⁻¹": 187}, "end": {"hydrogen_is": "a hydroxyl", "hydrogen": [{"nearest_O_Å": 0.985, "next_O_Å": 1.62, "between_those_O_Å": 2.57, "nearest_O's_metals": "Zn at 2.09 Å (5 O), Zn at 2.11 Å (4 O), In at 2.33 Å (6 O)", "Bader_charge_e": 0.62}]}, "end_over_the_start_eV": {"r²SCAN": 0.17, "HSE06": 0.21, "DD-PBE0": 0.2, "HISS": 0.2, "HSE06, relaxed": 0.21}, "barrier_eV": {"r²SCAN": 0.47, "HSE06": 0.55, "DD-PBE0": 0.54, "HISS": 0.53, "HSE06, relaxed": 0.55}, "barrier's_range_across_methods": {"eV": 0.08, "percent_of_their_mean": 16}, "zero-point_change_eV": -0.01, "rates": {"100 °C": {"prefactor_THz": 11.0, "log10_of_the_rate_per_second": {"r²SCAN": 6.7, "HSE06": 5.7, "DD-PBE0": 5.8, "HISS": 5.9, "HSE06, relaxed": 5.6}, "range_in_decades": 1.1, "H's_rate_over_D's": 0.9}, "250 °C": {"prefactor_THz": 14.0, "log10_of_the_rate_per_second": {"r²SCAN": 8.6, "HSE06": 7.9, "DD-PBE0": 8.0, "HISS": 8.0, "HSE06, relaxed": 7.9}, "range_in_decades": 0.8, "H's_rate_over_D's": 0.9}, "400 °C": {"prefactor_THz": 17.0, "log10_of_the_rate_per_second": {"r²SCAN": 9.7, "HSE06": 9.1, "DD-PBE0": 9.2, "HISS": 9.2, "HSE06, relaxed": 9.1}, "range_in_decades": 0.6, "H's_rate_over_D's": 0.9}}}, {"hop": "the proton moves to another O", "saddles_on_the_way": 2, "H_moves_Å": [1.74], "film's_change": {"furthest_move": "O by 0.93 Å", "move_over_0.5_Å": "5 O and 1 In", "bonds_broken": "2 In–O and 1 Al–O", "bonds_made": "2 In–O and 2 Zn–O"}, "saddle": {"its_unstable_mode_moves_most": "H", "hydrogen": [{"nearest_O_Å": 1.157, "next_O_Å": 1.29, "between_those_O_Å": 2.41, "nearest_O's_metals": "Al at 1.93 Å (5 O), Zn at 1.99 Å (5 O), In at 2.24 Å (6 O)", "Bader_charge_e": 0.6}], "atoms_within_3.5_Å_of_the_moving_H_xyz": "H 0.00 0.00 0.00; O 0.68 0.41 -0.84; O -0.43 -0.82 0.90; Al 1.34 -1.38 -0.59; Zn 2.08 1.48 0.09; O 0.11 -1.73 -2.04; O 1.35 1.47 1.81; In -0.33 2.23 -1.66; O 2.73 -0.70 0.45; In 0.05 0.21 2.90; O -1.61 2.44 -0.02; Zn -2.40 -1.02 1.50; Zn -2.84 1.06 -0.26; Zn -0.29 -2.79 1.39; In -2.06 -1.39 -2.10; O 1.05 -3.10 -0.05; O -3.23 -0.83 -0.33; O -1.91 0.70 -2.73; In -0.24 3.06 1.52; O 1.03 3.30 -0.23", "imaginary_wavenumber_cm⁻¹": 674}, "end": {"hydrogen_is": "a hydroxyl", "hydrogen": [{"nearest_O_Å": 0.972, "next_O_Å": 1.99, "between_those_O_Å": 2.58, "nearest_O's_metals": "Al at 1.97 Å (5 O), Zn at 2.04 Å (5 O), In at 2.29 Å (6 O)", "Bader_charge_e": 0.58}]}, "end_over_the_start_eV": {"r²SCAN": 0.68, "HSE06": 0.74, "DD-PBE0": 0.73, "HISS": 0.78, "HSE06, relaxed": 0.73}, "barrier_eV": {"r²SCAN": 1.08, "HSE06": 1.12, "DD-PBE0": 1.14, "HISS": 1.27, "HSE06, relaxed": 1.13}, "barrier's_range_across_methods": {"eV": 0.2, "percent_of_their_mean": 17}, "zero-point_change_eV": -0.15, "rates": {"100 °C": {"prefactor_THz": 4200.0, "log10_of_the_rate_per_second": {"r²SCAN": 1.1, "HSE06": 0.5, "DD-PBE0": 0.3, "HISS": -1.6, "HSE06, relaxed": 0.4}, "range_in_decades": 2.7, "H's_rate_over_D's": 3.0}, "250 °C": {"prefactor_THz": 1500.0, "log10_of_the_rate_per_second": {"r²SCAN": 4.8, "HSE06": 4.4, "DD-PBE0": 4.2, "HISS": 2.9, "HSE06, relaxed": 4.3}, "range_in_decades": 1.9, "H's_rate_over_D's": 2.1}, "400 °C": {"prefactor_THz": 960.0, "log10_of_the_rate_per_second": {"r²SCAN": 6.9, "HSE06": 6.6, "DD-PBE0": 6.5, "HISS": 5.4, "HSE06, relaxed": 6.5}, "range_in_decades": 1.5, "H's_rate_over_D's": 1.8}}}, {"hop": "the proton moves to another O", "saddles_on_the_way": 2, "H_moves_Å": [3.57], "film's_change": {"furthest_move": "Zn by 1.76 Å", "move_over_0.5_Å": "3 Zn, 4 O and 1 Al", "bonds_broken": "2 In–O, 1 Al–O and 3 Zn–O", "bonds_made": "3 In–O, 1 Al–O and 4 Zn–O"}, "saddle": {"its_unstable_mode_moves_most": "H", "hydrogen": [{"nearest_O_Å": 1.23, "next_O_Å": 1.27, "between_those_O_Å": 2.5, "nearest_O's_metals": "Al at 1.79 Å (5 O), Zn at 2.05 Å (5 O), In at 2.25 Å (6 O)", "Bader_charge_e": 0.6}], "atoms_within_3.5_Å_of_the_moving_H_xyz": "H 0.00 0.00 0.00; O -0.34 0.98 -0.66; O 0.33 -1.07 0.60; O 1.38 1.29 1.43; O 0.75 -1.03 -2.05; Al 0.58 0.83 -2.19; Zn -0.80 -1.99 -1.13; O -2.37 -1.02 -0.19; Zn -2.37 0.98 -0.44; In -0.22 2.48 1.01; In 0.88 -0.37 2.54; O -1.90 1.19 1.56; In 2.06 -1.79 -0.57; O 2.41 1.40 -1.35; Al 2.78 1.31 0.42; In -2.43 -1.14 1.96; O 3.37 -0.39 0.54", "imaginary_wavenumber_cm⁻¹": 1081}, "end": {"hydrogen_is": "a hydroxyl", "hydrogen": [{"nearest_O_Å": 0.974, "next_O_Å": 2.19, "between_those_O_Å": 3.04, "nearest_O's_metals": "In at 2.18 Å (5 O), In at 2.32 Å (6 O), In at 2.44 Å (6 O)", "Bader_charge_e": 0.56}]}, "end_over_the_start_eV": {"r²SCAN": 0.65, "HSE06": 0.93, "DD-PBE0": 0.99, "HISS": 1.23, "HSE06, relaxed": 0.88}, "barrier_eV": {"r²SCAN": 1.21, "HSE06": 1.4, "DD-PBE0": 1.46, "HISS": 1.66}, "barrier's_range_across_methods": {"eV": 0.45, "percent_of_their_mean": 31}, "zero-point_change_eV": -0.19, "rates": {"100 °C": {"prefactor_THz": 120000.0, "log10_of_the_rate_per_second": {"r²SCAN": 0.7, "HSE06": -1.9, "DD-PBE0": -2.6, "HISS": -5.4}, "range_in_decades": 6.1, "H's_rate_over_D's": 4.3}, "250 °C": {"prefactor_THz": 26000.0, "log10_of_the_rate_per_second": {"r²SCAN": 4.7, "HSE06": 2.9, "DD-PBE0": 2.4, "HISS": 0.4}, "range_in_decades": 4.3, "H's_rate_over_D's": 2.6}, "400 °C": {"prefactor_THz": 13000.0, "log10_of_the_rate_per_second": {"r²SCAN": 7.1, "HSE06": 5.6, "DD-PBE0": 5.2, "HISS": 3.7}, "range_in_decades": 3.4, "H's_rate_over_D's": 2.0}}, "notes": ["At the saddle, relaxing in HSE06 led to another structure, with a move of 0.6 Å, so that has no value.", "Its prefactor is unusually large, as the modes are much softer at the saddle. The harmonic rate may be too high, or another of its saddles may limit it."]}], "notes": ["It also shifts to and from a neighbouring place, over less than 0.2 eV and with too low a barrier back to count as a hop."]}, {"charge": "−1", "start": {"hydrogen_is": "H on metal", "hydrogen": [{"nearest_O_Å": 2.387, "its_metals": "In at 1.75 Å (5 O), Zn at 2.07 Å (4 O)", "Bader_charge_e": -0.36}]}, "search": "22 relaxations at neighbouring places, 11 NEBs and 18 saddles", "ionising": "It can give electrons to the conduction band, as it becomes a hydroxyl. In r²SCAN the lowest such way found has its top 0.66 eV over the start. That is only an upper bound, and has no rate, since the band lies well over its true edge at this k-point. That way is lower than any hop that was found at this charge, so in r²SCAN it would probably ionise first.", "hops": [{"hop": "from H on metal to a hydroxyl", "saddles_on_the_way": 1, "H_moves_Å": [3.16], "film's_change": {"furthest_move": "Zn by 1.12 Å", "move_over_0.5_Å": "1 Zn", "bonds_broken": "2 Zn–O", "bonds_made": "1 Zn–O"}, "saddle": {"its_unstable_mode_moves_most": "H", "hydrogen": [{"nearest_O_Å": 1.471, "its_metals": "In at 1.77 Å (3 O), Zn at 2.04 Å (5 O)", "Bader_charge_e": 0.0}], "atoms_within_3.5_Å_of_the_moving_H_xyz": "H 0.00 0.00 0.00; O -0.24 1.38 0.45; In -1.09 -1.24 -0.67; Zn -0.28 0.03 2.02; O 2.07 0.44 -1.32; O 1.57 -0.67 1.95; Al -1.72 1.93 -0.37; Zn 2.64 -0.36 0.38; O -2.28 0.52 -1.36; O -2.46 -0.43 1.45; In 1.27 2.47 -0.86; O -0.28 0.73 -3.12; In 1.05 -0.84 -3.00; O -0.65 -2.18 -2.49; O 2.35 2.29 1.01", "imaginary_wavenumber_cm⁻¹": 1022}, "end": {"hydrogen_is": "a hydroxyl", "hydrogen": [{"nearest_O_Å": 0.981, "next_O_Å": 1.68, "between_those_O_Å": 2.64, "nearest_O's_metals": "Al at 1.78 Å (4 O), In at 2.31 Å (6 O)", "Bader_charge_e": 0.63}], "trapped_electrons": {"of_the_highest_filled_level": "In with 4 O has 23% (and gains 0.65 e), Zn with 3 O has 14% (and gains 0.29 e)", "closest_of_those_metals": "In–Zn at 2.58 Å, against 3.19 in the perfect film"}}, "end_over_the_start_eV": {"r²SCAN": -0.44, "HSE06": -0.48, "DD-PBE0": -0.44, "HISS": -0.31, "HSE06, relaxed": -0.5}, "barrier_eV": {"r²SCAN": 1.0, "HSE06": 1.06, "DD-PBE0": 1.1, "HISS": 1.28, "HSE06, relaxed": 1.06}, "barrier's_range_across_methods": {"eV": 0.28, "percent_of_their_mean": 25}, "zero-point_change_eV": -0.07, "rates": {"100 °C": {"prefactor_THz": 200.0, "log10_of_the_rate_per_second": {"HSE06": 0.0, "DD-PBE0": -0.6, "HISS": -3.0, "HSE06, relaxed": 0.0}, "range_in_decades": 2.9, "H's_rate_over_D's": 2.5}, "250 °C": {"prefactor_THz": 100.0, "log10_of_the_rate_per_second": {"HSE06": 3.8, "DD-PBE0": 3.4, "HISS": 1.7, "HSE06, relaxed": 3.8}, "range_in_decades": 2.1, "H's_rate_over_D's": 1.8}, "400 °C": {"prefactor_THz": 75.0, "log10_of_the_rate_per_second": {"HSE06": 5.9, "DD-PBE0": 5.6, "HISS": 4.3, "HSE06, relaxed": 5.9}, "range_in_decades": 1.6, "H's_rate_over_D's": 1.6}}, "notes": ["At the saddle, in r²SCAN, the highest filled level lies over the conduction edge or within 0.3 eV of it, so in a larger cell the band may take its electrons.", "At the end, in r²SCAN and HSE06, the highest filled level lies over the conduction edge or within 0.3 eV of it, so in a larger cell the band may take its electrons."]}]}], "note_on_the_runs": "A run of rough relaxations has up to four, with the time of all and the steps of the longest.", "run_times": ["rough r²SCAN relaxations of a search, in our DFT code, 14 runs (155 atoms): 194 to 790 s each on 4 vCPUs (AMD EPYC, Intel Xeon).", "rough r²SCAN bands, with their saddles and descents, in our DFT code, 48 runs (155 atoms): 162 to 3,226 s each on 4 vCPUs (AMD EPYC, Intel Xeon).", "r²SCAN saddle search and single point, in our DFT code, 5 runs (155 atoms): 178 to 376 s each on 8 vCPUs (AMD EPYC, Intel Xeon).", "single points in HSE06, DD-PBE0, HISS, with the search for lower states, in our DFT code, 8 runs (155 atoms): 36 to 99 s each on one H100.", "HSE06 saddle search and single point, in our DFT code, 4 runs (155 atoms): 26 to 37 s each on one H100.", "r²SCAN relaxation and single point, in our DFT code, 4 runs (155 atoms): 135 to 446 s each on 8 vCPUs (AMD EPYC, Intel Xeon).", "HSE06 relaxation and single point, in our DFT code, 4 runs (155 atoms): 20 to 22 s each on one H100.", "the whole cell's rough r²SCAN force constants, by finite differences, in our DFT code, 7 runs (155 atoms): 138 to 178 s each on one H100.", "single points in r²SCAN, HSE06, DD-PBE0, HISS, with the search for lower states, in our DFT code, 2 runs (155 atoms): 43 to 45 s each on one H100."]}